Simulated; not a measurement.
{"formula": "ScCr2Pd9", "space_group": "P4/mmm", "property": "plasma frequency and Fermi velocity", "method": {"name": "r²SCAN", "program": "The DFT code and BoltzTraP2 26.3.1", "known_error": "In our tests on 28 metals, its plasma frequencies missed the measured ones by 13% in the median and were mostly too high, most of all in the magnets Fe and FeSn, at 1.7 and 2.6 times the measured."}, "notes": ["BoltzTraP2 interpolated the bands from 2669 irreducible k-points. The sums over the Fermi surface are at 300 K, without spin–orbit coupling. The plasma frequency is Drude's, unscreened. All electrons are taken to have one mean free path λ, which isn't calculated. Correlations that make electrons heavier are left out.", "These are the figures of the magnetic order that is given, and can change much with that order.", "The remaining notes are on the crystal's structure and ground state.", "r²SCAN puts the magnetic metals Cr, Fe and Co too low in energy beside many of their compounds, so one that has been made can seem unstable, most of all where that element is among its competing phases.", "r²SCAN can give a metal moments that are too large, or that the real one lacks, and can choose the wrong order."], "values": {"plasma_frequency_eV": 3.17, "rms_fermi_velocity_1e5_m_per_s": 2.49, "resistivity_times_mean_free_path_1e-16_ohm_m2": 14.1, "lowest_plasma_frequency_eV": 2.45, "highest_plasma_frequency_eV": 3.47, "resistivity_times_mean_free_path_along_best_axis_1e-16_ohm_m2": 12.5, "resistivity_times_mean_free_path_along_worst_axis_1e-16_ohm_m2": 19.3}, "structure": {"cell": {"a": 3.92, "c": 11.781}, "sites": [["Sc", "1a", 0, 0, 0], ["Cr", "2g", 0, 0, 0.3372], ["Pd", "1c", 0.5, 0.5, 0], ["Pd", "2e", 0, 0.5, 0.5], ["Pd", "2h", 0.5, 0.5, 0.335], ["Pd", "4i", 0, 0.5, 0.1705]], "relaxed_in": "r²SCAN", "starting_structure": "a calculated one from the Alexandria database"}, "ground_state": {"method": "r²SCAN", "program": "dft", "energy_above_hull_meV_per_atom": 3, "magnetic_order": "antiferromagnetic"}, "notes_on_the_results": {"notes": ["The plasma frequency is 3.47 eV in the ab plane and 2.45 along c, with a root mean square of 3.17. On their own k-mesh, these sums have 0.94 states per eV and atom at the Fermi level.", "The resistivity times λ is 12.5 × 10⁻¹⁶ Ω m² in the ab plane and 19.3 along c, with a harmonic mean of 14.1."]}, "run_times": {"this_property": ["r²SCAN single point with band energies, 34 runs (24 atoms, 243 k-points, spin-polarised): from 47 s (bands at 30 k-points) to 2.5 min (bands at 190 k-points) on 16 vCPUs, summing to 60 min.", "BoltzTraP2, band interpolation and Boltzmann transport, 6 runs (24 atoms, 36 bands): from 7 s (30 irreducible k-points) to 88 s (2,669 irreducible k-points) on 4 vCPUs (AMD EPYC), summing to 2.3 min.", "Together these used 16 vCPU-hours."]}}